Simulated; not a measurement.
{"material": "amorphous Ni₃₈Co₃₀Fe₂₀B₁₂", "nominal_atomic_percent": {"B": 12.0, "Co": 30.0, "Fe": 20.0, "Ni": 38.0}, "how_its_cells_were_made": "The learned potential PET-OMat-S 1.0 cooled 4 melts of about 100 atoms (starting temperature 2700 to 3000 K) at 74 to 82 K/ps, with its pressure corrected to DFT's, to 45% of their starting temperature, and then to 300 K in a few ps. VASP, in r²SCAN at one k-point, with collinear spin from a ferromagnetic start, then relaxed each glass's atoms and volume at 0 K. So fast a quench leaves more disorder than a real glass has, and the composition may really crystallise or unmix.", "cell": "Number 2 of 4. One cell's values scatter about the glass's.", "atoms_in_the_cell": {"B": 12, "Co": 30, "Fe": 20, "Ni": 38}, "structure": {"method": "A learned potential's quench, relaxed in r²SCAN by VASP.", "cubic_cell_side_angstrom": 10.137, "positions_angstrom": {"B": [[3.93, 5.39, 5.05], [3.0, 1.32, 2.45], [2.99, 2.88, 5.99], [9.27, 0.58, 9.53], [0.01, 8.02, 7.6], [7.92, 6.58, 4.48], [2.32, 6.25, 0.32], [8.94, 3.5, 0.34], [3.1, 8.29, 8.38], [5.84, 9.55, 5.83], [7.83, 6.01, 8.75], [0.89, 4.42, 3.82]], "Co": [[9.73, 5.82, 7.63], [7.87, 5.11, 3.13], [3.52, 2.56, 9.56], [7.58, 0.41, 1.95], [7.46, 5.62, 6.71], [9.36, 5.13, 5.26], [9.23, 3.16, 3.82], [1.39, 7.09, 8.77], [9.8, 4.34, 1.96], [7.89, 5.21, 0.51], [6.67, 7.29, 0.26], [9.69, 3.46, 6.89], [8.68, 9.39, 7.85], [7.37, 1.69, 3.88], [1.81, 8.84, 7.05], [8.64, 7.64, 6.21], [0.05, 9.48, 5.48], [2.17, 8.44, 4.8], [8.98, 7.51, 9.45], [4.25, 7.45, 4.48], [3.86, 6.55, 8.9], [2.85, 6.64, 6.67], [8.3, 8.52, 3.77], [3.68, 0.47, 0.7], [10.09, 5.27, 9.89], [8.07, 4.0, 8.53], [3.07, 0.17, 8.46], [4.54, 8.34, 6.99], [2.88, 3.83, 4.19], [3.98, 1.75, 4.24]], "Fe": [[8.01, 1.58, 7.64], [1.39, 10.1, 1.57], [5.96, 5.27, 1.67], [1.04, 2.54, 5.09], [3.8, 9.42, 2.79], [6.19, 7.4, 2.93], [5.69, 3.28, 0.28], [7.61, 1.86, 9.98], [6.07, 3.01, 7.83], [0.33, 0.77, 7.5], [5.14, 6.04, 6.76], [7.46, 3.51, 5.63], [2.7, 8.51, 0.27], [2.5, 7.44, 2.51], [3.95, 4.21, 7.93], [5.74, 3.42, 3.5], [3.93, 9.79, 5.31], [8.47, 7.12, 1.84], [9.62, 0.69, 3.4], [5.44, 1.4, 2.05]], "Ni": [[1.57, 4.64, 6.25], [1.33, 2.55, 2.68], [10.1, 6.32, 3.39], [0.59, 9.26, 9.26], [4.12, 5.53, 2.99], [4.42, 7.1, 1.1], [9.7, 1.75, 1.19], [6.0, 9.75, 3.82], [1.87, 2.67, 7.71], [4.84, 3.69, 5.74], [2.15, 6.04, 4.38], [5.71, 9.21, 1.39], [7.38, 9.55, 9.78], [1.93, 4.88, 8.71], [6.27, 10.01, 7.64], [7.59, 3.04, 1.9], [0.63, 7.02, 5.83], [1.91, 5.12, 2.06], [3.72, 3.11, 2.0], [9.11, 1.58, 5.59], [2.23, 0.88, 6.15], [1.52, 1.24, 9.79], [6.46, 7.74, 5.43], [7.75, 9.88, 5.64], [1.86, 0.44, 3.86], [0.65, 7.21, 1.04], [4.93, 8.8, 9.35], [1.47, 3.45, 0.41], [5.93, 5.3, 9.04], [6.03, 5.5, 4.61], [4.16, 1.8, 7.21], [9.35, 9.31, 1.11], [3.77, 4.82, 0.36], [5.44, 1.08, 9.41], [6.77, 7.63, 8.02], [6.0, 1.45, 5.75], [9.9, 2.56, 9.04], [0.47, 8.63, 3.16]]}}, "density": {"method": "The volume that VASP's r²SCAN gave after the learned potential's quench.", "known_error": "Against 31 measured amorphous metals it was 3% high on average, and its root-mean-square error in a change was 9%.", "g_per_cm3": 8.36}}